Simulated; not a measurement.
{"formula": "Sr2CoMoO6", "space_group": "C2/m", "property": "core-level binding energy in X-ray photoemission", "of": {"line": "Mo 3d5/2"}, "method": {"name": "r²SCAN+U (U = 2.3 eV on Co and 2.7 eV on Mo) without the valence electrons' spin–orbit coupling, with a core electron taken out of one atom in a supercell of 60 atoms, and the valence electrons relaxed (ΔSCF)", "program": "dft", "known_error": "We have set no line with a U against a measurement. Without one, r²SCAN's own energies in crystals with a gap were usually too high, by up to 1.3 eV for a 1s line and 3.8 for others."}, "notes": ["The spins were started in the crystal's antiferromagnetic order.", "Counted from the valence band's top, an energy tells as much of that top as of the atom's charge, and a spectrum that is counted from the Fermi level would lie higher.", "The energies are the calculation's own, with no measured line to set their scale. In the supercell, the DFT code's search for a lower state of the electrons was off. Satellites, vibrations and surfaces are left out.", "The remaining notes are on the crystal's structure and ground state.", "In our tests on oxides, the gap in r²SCAN with a U missed measured ones by 0.5 eV on average, and was about as often too wide as too narrow.", "r²SCAN+U can choose the wrong magnetic order, or give one to a crystal that really has none.", "With a U, an order of the d orbitals can distort a crystal far more than it really does."], "structure": {"cell": {"a": 9.689, "b": 5.58, "c": 5.632, "beta": 125.52}, "sites": [["Sr", "4i", 0.2512, 0, 0.7553], ["Co", "2a", 0, 0, 0], ["Mo", "2d", 0, 0.5, 0.5], ["O", "4i", 0.2602, 0, 0.3149], ["O", "8j", 0.0289, 0.2593, 0.7677]], "relaxed_in": "r²SCAN+U (U = 2.3 eV on Co and 2.7 eV on Mo)", "starting_structure": "a calculated one from the Materials Project"}, "values": {"binding_energy_from_the_valence_band_top_eV": 231.31, "counted_from": "the valence band's top"}, "ground_state": {"method": "r²SCAN+U", "program": "dft", "energy_above_hull_meV_per_atom": 0, "magnetic_order": "antiferromagnetic"}, "notes_on_the_results": {"notes": ["The same calculation in plain r²SCAN gives 231.48 eV.", "The hole leaves the supercell charged. The DFT code adds 0.39 eV for its periodic images, with the electrons' permittivity of 5.9 that it gives in PBEsol+U.", "The remaining notes are on the crystal's structure and ground state.", "The crystal's relaxation began in space group Fm-3m with 10 atoms in the primitive cell, and didn't keep that symmetry."]}, "run_times": {"this_property": ["r²SCAN+U single point (20 atoms, 36 k-points, spin-polarised): 18 s on 4 vCPUs (AMD EPYC).", "PBEsol+U DFPT permittivity and Born charges with their ground state (20 atoms, 72 k-points, further k-points of its own for the field's response, spin-polarised): 3.2 min on 16 vCPUs (AMD EPYC).", "pydefect, image-charge correction: 2 s on 4 vCPUs (Intel Xeon).", "r²SCAN+U ΔSCF core-level binding energy from a ground state and a core-hole run (60 atoms, 12 k-points, spin-polarised): 5.0 min on 16 vCPUs (AMD EPYC).", "r²SCAN single point (20 atoms, 36 k-points, spin-polarised): 33 s on 4 vCPUs (AMD EPYC).", "r²SCAN ΔSCF core-level binding energy from a ground state and a core-hole run (60 atoms, 12 k-points, spin-polarised): 3.9 min on 16 vCPUs (AMD EPYC).", "Together these used 3.3 vCPU-hours."]}}